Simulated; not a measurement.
{"formula": "K6MnTe4", "space_group": "P6_3mc", "property": "altermagnetism and spin splitting", "method": {"name": "r²SCAN+rVV10", "program": "dft", "known_error": "Its classing of a given order agreed with a second analysis for all 137 antiferromagnets in our tests, and r²SCAN overstated the largest splitting by 40% in the one metal that we set against photoemission (Yang et al., arXiv:2405.12575)."}, "notes": ["These values belong to the calculated collinear order, which may well not be the real one, and another order would have others.", "In the calculated order, spins are opposed in all of the Mn–Mn pairs at 7.54 Å and in none at 8.24 Å. The real crystal's pattern can be another.", "The remaining notes are on the crystal's structure and ground state.", "Without a U, the gap in r²SCAN+rVV10 of a compound with moments on an open d shell can be several times too narrow.", "r²SCAN+rVV10 can choose the wrong magnetic order, or give one to a crystal that really has none."], "values": {"is_altermagnet": true, "largest_spin_moment_within_a_sphere_μB": 4.4, "wave_type": "g", "mean_splitting_in_the_top_1_eV_of_filled_states_eV": 0.004, "mean_splitting_in_the_bottom_1_eV_of_empty_states_eV": 0.003, "largest_splitting_in_those_filled_states_eV": 0.048, "is_clearly_below_other_sorts_of_order": false, "best_other_order_less_best_altermagnet_meV_per_magnetic_atom": 0.2}, "structure": {"cell": {"a": 10.932, "c": 8.241}, "sites": [["K", "6c", 0.1481, 0.8519, 0], ["K", "6c", 0.4767, 0.5233, 0.3123], ["Mn", "2b", "1/3", "2/3", 0.6938], ["Te", "2b", "1/3", "2/3", 0.0299], ["Te", "6c", 0.194, 0.806, 0.5916]], "relaxed_in": "r²SCAN+rVV10", "starting_structure": "a measured one from the Crystallography Open Database"}, "ground_state": {"method": "r²SCAN+rVV10", "program": "dft", "energy_above_hull_meV_per_atom": 0, "magnetic_order": "antiferromagnetic"}, "notes_on_the_results": {"notes": ["It is an altermagnet, of g-wave type. No translation or inversion takes one spin's atoms to the other's, but a sixfold screw rotation does. So the two spins' bands are split, with a sign that changes across four surfaces through Γ. Of the orders that were searched, the best that isn't an altermagnet lies within 0.5 meV per Mn of it, which is too close to rank. That compares the best order of each sort on the structure and k-points of the search's rougher runs, and so leaves out what each gains by relaxing. An order that alternates from cell to cell is no altermagnet. For each of the 3 distinct ways to double the cell, the one that is most like this order was also run, with no atom moved from this order's own relaxed structure. The lowest of those, which alternates across the (100) planes, lies within 0.5 meV per Mn of it, which is too close to rank. The energy that is given for the best other order counts the lowest of the doubled cells too.", "The splittings leave out spin–orbit coupling, and are between each band and the same band of the other spin at its k-point. A mean splitting is over a mesh of 251 k-points that is skewed to keep off the planes where symmetry allows no splitting. The largest splitting found in the top 1 eV of the filled states is 0.048 eV, between −0.84 and −0.79 eV from the valence top, at a point near k = (0.28, 0.05, 0.18). Bands are paired in order of energy, which understates a splitting where they cross. Here k is in the reciprocal axes of the conventional cell.", "The remaining notes are on the crystal's structure and ground state.", "The spins lie 7.5 Å or more apart and hardly couple, so they would be paramagnetic at all but the lowest temperatures."]}, "run_times": {"this_property": ["r²SCAN+rVV10 single point with band energies (22 atoms, 80 k-points, bands at 125 k-points, spin-polarised): 2.9 min on 16 vCPUs (AMD EPYC).", "r²SCAN+rVV10 single point, 4 runs (spin-polarised): from 28 s (22 atoms, 4×4×4 k-mesh) to 73 s (44 atoms, 32 k-points) on 16 vCPUs (AMD EPYC), summing to 3.6 min.", "Together these used 1.7 vCPU-hours."]}}